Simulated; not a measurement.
{"formula": "Ni4PdPt", "space_group": "Pmmm", "property": "electric field gradients and quadrupole couplings", "method": {"name": "r²SCAN", "program": "our DFT code", "known_error": "These runs use our DFT code's usual PAW data, as the ground state did."}, "notes": ["The gradients are for atoms at rest. Vzz is the tensor's principal value of largest size. A coupling is the size of eQVzz/h, for the isotope's tabulated quadrupole moment Q (Stone, IAEA, INDC(NDS)-0833, 2021). A site's number counts its element's sites in the structure's order.", "Spin–orbit coupling is left out, which can move the gradients at and beside Pt. In our tests it moved some heavy elements' by next to nothing, and Bi's in Bi₂Se₃ by over half.", "We haven't compared a gradient at Pt with measurement, so the known error doesn't cover it.", "The gradients are those of the magnetic state, whose order, uneven filling of the orbitals or slight distortion can give a site a gradient or an asymmetry that the structure's symmetry forbids. Where it makes a site's atoms differ, the largest is given. An NQR line leaves out the hyperfine field of that order, which would split it.", "The remaining notes are on the crystal's structure and ground state.", "r²SCAN can give a metal moments that are too large, or that the real one lacks, and can choose the wrong order."], "caution": "Some of these results are doubtful; see the notes after them.", "structure": {"cell": {"a": 2.645, "b": 3.558, "c": 7.806}, "sites": [["Ni", "2q", 0, 0, 0.3279], ["Ni", "2t", 0.5, 0.5, 0.1727], ["Pd", "1a", 0, 0, 0], ["Pt", "1h", 0.5, 0.5, 0.5]], "relaxed_in": "r²SCAN", "starting_structure": "a calculated one from the Alexandria database"}, "values": {"sites": {"Ni1": {"Vzz_1e21_V_per_m2": 1.34, "asymmetry": 0.58, "isotope": "61Ni", "quadrupole_coupling_size_MHz": 5.24, "highest_NQR_line_MHz": 2.76}, "Ni2": {"Vzz_1e21_V_per_m2": 1.68, "asymmetry": 0.06, "isotope": "61Ni", "quadrupole_coupling_size_MHz": 6.57, "highest_NQR_line_MHz": 3.29}, "Pd": {"Vzz_1e21_V_per_m2": -1.88, "asymmetry": 0.27, "isotope": "105Pd", "quadrupole_coupling_size_MHz": 29.9, "highest_NQR_line_MHz": 8.86}, "Pt": {"Vzz_1e21_V_per_m2": -9.06, "asymmetry": 0.62, "Vzz_axis": "along a (towards a neighbouring Pt)"}}}, "ground_state": {"method": "r²SCAN", "program": "our DFT code", "energy_above_hull_meV_per_atom": 44, "magnetic_order": "ferromagnetic"}, "notes_on_the_results": {"notes": ["By Löwdin's projections in our DFT code, Pt's d orbitals hold 9.04 electrons, and dxy + dx²−y² − (dxz + dyz)/2 − dz² is +0.05, with z along the axis of Vzz. These counts move charge from anions to cations, so they compare only between sites with like neighbours, and to about 0.03 electron. A positive imbalance makes Vzz more positive, but uneven p orbitals, which aren't counted, often outweigh it.", "The gradient at Pd and Pt is what is left of large parts that cancel. In our repeats of gradients over 0.3 × 10²¹ V/m² that passed our other checks, our DFT code's and VASP's sizes differed by over a quarter at 3 of 36 sites of Pd.", "The gradient at Ni1 and Ni2 is less sure than the known error says. In our repeats of gradients over 0.3 × 10²¹ V/m² that passed our other checks, our DFT code's and VASP's sizes differed by over a quarter at 17 of 48 sites of Ni, against 4% of the sites of most other elements.", "At Ni1, Ni2 and Pd, a coarser mesh of k-points may change the gradient by up to a quarter, or by 0.04 × 10²¹ V/m² where it is small."]}, "run_times": {"this_property": ["Our DFT code, r²SCAN single point with electric field gradients (6 atoms, 5,440 k-points, spin-polarised): 52 s on 16 vCPUs (Intel Xeon).", "Our DFT code, r²SCAN single point with electric field gradients on a coarser k-mesh as a check (6 atoms, 2,448 k-points, spin-polarised): 3.0 min on 4 vCPUs (Intel Xeon).", "Our DFT code, r²SCAN single point (6 atoms, 1,232 k-points, spin-polarised): 2.3 min on 4 vCPUs (AMD EPYC).", "Together these used 35 vCPU-minutes."]}}